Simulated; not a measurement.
{"formula": "Mg5Ag2Ga", "space_group": "Pbam", "property": "electric field gradients and quadrupole couplings", "method": {"name": "r²SCAN", "program": "dft", "known_error": "In our tests on 74 crystals, 83 quadrupole couplings of various elements lay typically 10% from the measured ones, and within 25% four times in five, though small ones can be far off."}, "notes": ["The gradients are for atoms at rest. Vzz is the tensor's principal value of largest size. A coupling is the size of eQVzz/h, for the isotope's tabulated quadrupole moment Q (Stone, IAEA, INDC(NDS)-0833, 2021). A site's number counts its element's sites in the structure's order."], "caution": "Some of these results are doubtful; see the notes after them.", "structure": {"cell": {"a": 5.919, "b": 11.357, "c": 4.548}, "sites": [["Mg", "2a", 0, 0, 0], ["Mg", "4g", 0.121, 0.2648, 0], ["Mg", "4h", 0.1638, 0.6113, 0.5], ["Ag", "4h", 0.141, 0.866, 0.5], ["Ga", "2c", 0, 0.5, 0]], "relaxed_in": "r²SCAN", "starting_structure": "a calculated one from the Alexandria database"}, "values": {"sites": {"Mg1": {"Vzz_1e21_V_per_m2": -0.72, "asymmetry": 0.84, "isotope": "25Mg", "quadrupole_coupling_size_MHz": 3.46, "highest_NQR_line_MHz": 0.939}, "Mg2": {"Vzz_1e21_V_per_m2": -0.39, "asymmetry": 0.84, "isotope": "25Mg", "quadrupole_coupling_size_MHz": 1.87, "highest_NQR_line_MHz": 0.509}, "Mg3": {"Vzz_1e21_V_per_m2": 0.2, "asymmetry": 0.1, "isotope": "25Mg", "quadrupole_coupling_size_MHz": 0.95, "highest_NQR_line_MHz": 0.284}, "Ag": {"Vzz_1e21_V_per_m2": 1.59, "asymmetry": 0.27}, "Ga": {"Vzz_1e21_V_per_m2": 5.61, "asymmetry": 0.16, "Vzz_axis": "at 53° to its shortest bond (to Mg)", "isotope": "69Ga", "quadrupole_coupling_size_MHz": 23.2, "highest_NQR_line_MHz": 11.6}}}, "ground_state": {"method": "r²SCAN", "program": "dft", "energy_above_hull_meV_per_atom": 29, "magnetic_order": "none"}, "notes_on_the_results": {"notes": ["At Ga, a coarser mesh of k-points changes the gradient by 6%.", "By Löwdin's projections, Ga's p orbital along the axis of Vzz holds 1.14 electrons, and the two across it 1.31 each on average. These counts move charge from anions to cations, so they compare only between sites with like neighbours, and to about 0.03 electron. In our tests an imbalance of under 0.2 electron followed the gradient poorly.", "At Mg1, Mg2, Mg3 and Ag, a coarser mesh of k-points may change the gradient by up to a quarter, or by 0.04 × 10²¹ V/m² where it is small.", "Where the asymmetry is near 1, Vzz's sign and axis say little."]}, "run_times": {"this_property": ["r²SCAN single point with electric field gradients, 2 runs (16 atoms): 15 s (288 k-points) and 23 s (630 k-points) on 16 vCPUs (AMD EPYC).", "r²SCAN single point (16 atoms, 288 k-points): 19 s on 16 vCPUs (AMD EPYC).", "Together these used 15 vCPU-minutes."]}}